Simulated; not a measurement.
{"formula": "RbTaTe3", "space_group": "P6_3/mmc", "property": "plasma frequency and Fermi velocity", "method": {"name": "r²SCAN+rVV10", "program": "The DFT code and BoltzTraP2 26.3.1", "known_error": "In our tests on 28 metals, its plasma frequencies missed the measured ones by 13% in the median and were mostly too high, most of all in the magnets Fe and FeSn, at 1.7 and 2.6 times the measured."}, "notes": ["BoltzTraP2 interpolated the bands from 6240 irreducible k-points. The sums over the Fermi surface are at 300 K, without spin–orbit coupling. The plasma frequency is Drude's, unscreened. All electrons are taken to have one mean free path λ, which isn't calculated. Correlations that make electrons heavier are left out."], "structure": {"cell": {"a": 7.917, "c": 6.288}, "sites": [["Rb", "2c", "1/3", "2/3", 0.25], ["Ta", "2a", 0, 0, 0], ["Te", "6h", 0.832, 0.664, 0.25]], "relaxed_in": "r²SCAN+rVV10", "starting_structure": "a calculated one, made by putting other elements into a structure from the Materials Project or the Crystallography Open Database and relaxing it with the learned potential PET-OMat"}, "values": {"plasma_frequency_eV": 1.34, "rms_fermi_velocity_1e5_m_per_s": 2.5, "resistivity_times_mean_free_path_1e-16_ohm_m2": 76.0, "lowest_plasma_frequency_eV": 1.28, "highest_plasma_frequency_eV": 1.37, "resistivity_times_mean_free_path_along_best_axis_1e-16_ohm_m2": 74.5, "resistivity_times_mean_free_path_along_worst_axis_1e-16_ohm_m2": 79.1}, "ground_state": {"method": "r²SCAN+rVV10", "program": "dft", "energy_above_hull_meV_per_atom": 17, "magnetic_order": "none"}, "notes_on_the_results": {"notes": ["The plasma frequency is 1.37 eV in the ab plane and 1.28 along c, with a root mean square of 1.34. On their own k-mesh, these sums have 0.38 states per eV and atom at the Fermi level.", "The resistivity times λ is 74.5 × 10⁻¹⁶ Ω m² in the ab plane and 79.1 along c, with a harmonic mean of 76.0.", "The remaining notes are on the crystal's structure and ground state.", "The crystal's relaxation began in space group P6_3mc with 10 atoms in the primitive cell, and ended within 0.03 Å of the higher symmetry of space group P6_3/mmc.", "The crystal lies 17 meV per atom above another structure of this formula, one from our own calculations in space group C222_1."]}, "run_times": {"this_property": ["r²SCAN+rVV10 single point with band energies, 17 runs (10 atoms, 175 k-points): from 12 s (bands at 35 k-points) to 2.8 min (bands at 1,560 k-points) on 16 vCPUs, summing to 20 min.", "BoltzTraP2, band interpolation and Boltzmann transport, 6 runs (10 atoms): from 2 s (7 bands, 35 irreducible k-points) to 45 s (7 bands, 2,376 irreducible k-points) on 4 vCPUs (AMD EPYC), summing to 61 s.", "BoltzTraP2, band interpolation and Boltzmann transport (10 atoms, 7 bands, 6,240 irreducible k-points): 5.0 min on 32 vCPUs (AMD EPYC).", "Together these used 8.0 vCPU-hours."]}}